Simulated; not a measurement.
{"material": "amorphous C₃₉Si₃₃N₂₈ at 3.075 g/cm³", "family": "covalent amorphous films", "design": {"base": "Si", "second": "N", "second_percent": 28, "third": "C", "third_percent": 39, "fourth": null, "fourth_percent": 0, "packing": 103}, "nominal_atomic_percent": {"C": 39.0, "N": 28.0, "Si": 33.0}, "method": "One cell of this glass, which learned potentials quenched from the melt and DFT then relaxed. One cell's values scatter about the glass's. Springs hindered gas molecules from forming while it was hot, and where there is Si they also hinder any O from bonding to C or H. The density is an input. So fast a quench leaves far more dangling bonds than a real film has, and the composition may really crystallise or unmix. VASP then calculated the cells in r²SCAN+rVV10 at one k-point, without spin. A cell counts as relaxed if no force is over 0.15 eV/Å. A learned potential proposes how the ions follow a strain or a field, and directions in which it slides are pinned. That can leave one cell's modulus a fifth too high. The moduli are Voigt's averages, an upper bound. Neighbours are counted within 0.4 Å of the sum of their covalent radii but not across four-membered rings, and their means are over the atoms other than hydrogen. The mean bond length averages each kind of bond's median, and leaves out bonds to hydrogen. The formation energy is from the elements' crystals and molecules, whose runs had their own cutoff and k-meshes, with no correction. The electrons' responses are plain r²SCAN's. The spectrum is of independent electrons on a finer mesh, with the empty bands raised by HSE06's shift. The index is at 633 nm, from ε∞ in a finite field, with that spectrum's dispersion. A defect's absorption can pull a cell's index below √ε∞.", "check_against_measurements": {"summary": "Against measurements on deposited films, at their measured densities, this method's mean error, and its root-mean-square error in a change, were: Young's modulus 15% high and 31% (9 cases, and 4 with no value); index 31% high and 76% (10 cases, and 7 with no value); dielectric constant κ 4% low and 23% (13 cases, and 1 with no value). Over amorphous materials of all sorts, they were 1% high and 2% for 50 bond lengths, and 1% high and 13% for 53 coordination numbers. The index did no better than predicting no change. No formation energy or thermal conductivity was compared.", "properties": {"Young's modulus": {"bar": "missed, with an error in a change of 31%, against a bar of 22% and 143% for predicting no change", "least_change_taken_as_resolved": "37%"}, "dielectric constant κ": {"bar": "missed, with an error in a change of 23%, against a bar of 15% and 40% for predicting no change", "least_change_taken_as_resolved": "27%"}, "mean bond length": {"bar": "missed, with an error in a change of 2.7% among films, against a bar of 2% and 22% for predicting no change", "least_change_taken_as_resolved": "4%"}, "mean coordination number": {"bar": "missed, with an error in a change of 13% (15% among films), against a bar of 10% and 69% for predicting no change", "least_change_taken_as_resolved": "17%"}}, "failed": {"refractive index": "an error in a change of 76%, against a bar of 3.5% and 18% for predicting no change"}}, "atoms_in_the_cell": {"C": 39, "N": 28, "Si": 33}, "density_g_per_cm3": 3.075, "youngs_modulus_gpa": 307.991, "mean_coordination": 3.54, "mean_bond_length_angstrom": 1.719, "formation_energy_ev_per_atom": -0.169, "pressure_gpa": 2.1, "bulk_modulus_gpa": 205.825, "shear_modulus_gpa": 123.137, "hse06_gap_between_levels_at_gamma_ev": 0.83, "failures": ["It gave no response to a field. Its ε∞ was very uneven or far too large, as a level in the gap can make it, and is left out."], "structure_from_the_learned_potential": {"cubic_cell_side_angstrom": 9.883, "positions_angstrom": {"C": [[3.365, 5.04, 3.332], [9.526, 9.407, 7.518], [6.671, 7.952, 5.337], [1.126, 9.289, 2.768], [5.698, 4.937, 7.376], [4.096, 5.326, 5.671], [2.319, 3.339, 4.93], [0.676, 9.796, 6.601], [8.284, 4.265, 1.632], [5.532, 8.36, 6.054], [4.047, 1.95, 6.289], [5.413, 5.208, 5.963], [5.508, 8.16, 9.589], [2.732, 8.137, 1.064], [5.489, 9.215, 7.16], [7.312, 6.904, 8.198], [2.578, 1.969, 5.643], [3.065, 9.371, 0.44], [2.374, 1.028, 8.5], [5.149, 3.828, 8.004], [8.3, 8.931, 7.01], [2.4, 0.657, 4.904], [3.001, 3.657, 3.49], [3.975, 3.129, 7.348], [9.485, 9.662, 9.044], [3.29, 7.169, 4.235], [8.574, 2.986, 2.349], [1.285, 9.544, 5.297], [8.015, 8.509, 5.658], [3.565, 5.863, 4.443], [2.9, 9.512, 5.785], [2.024, 0.119, 9.602], [0.75, 8.849, 4.084], [0.402, 9.191, 1.506], [8.137, 9.546, 9.654], [1.616, 3.441, 2.825], [6.121, 6.117, 8.033], [0.69, 9.678, 0.122], [0.914, 3.702, 4.307]], "N": [[7.828, 8.713, 3.041], [0.108, 6.465, 6.137], [8.812, 1.421, 4.745], [5.795, 3.203, 4.129], [0.346, 3.184, 9.737], [4.932, 1.301, 8.93], [8.184, 4.211, 5.286], [8.857, 4.752, 8.371], [9.387, 6.236, 3.643], [9.842, 2.604, 7.042], [3.532, 5.666, 2.167], [8.285, 1.766, 1.986], [3.405, 6.027, 9.515], [1.659, 4.799, 7.436], [6.189, 0.608, 4.291], [6.511, 5.815, 3.291], [5.266, 3.852, 1.512], [8.278, 6.991, 1.087], [0.933, 5.631, 1.129], [5.13, 8.31, 2.779], [0.713, 7.007, 8.64], [6.021, 0.579, 1.326], [2.931, 3.463, 0.358], [1.277, 1.994, 2.693], [3.201, 7.235, 7.211], [4.038, 1.25, 2.758], [6.861, 2.089, 6.635], [7.452, 2.486, 9.401]], "Si": [[1.608, 6.533, 7.273], [3.638, 7.443, 2.469], [4.614, 2.913, 2.866], [3.991, 4.773, 0.688], [1.312, 1.509, 7.069], [3.921, 0.387, 7.325], [6.741, 6.781, 0.179], [8.557, 8.643, 1.451], [5.383, 0.163, 2.847], [4.438, 7.011, 8.537], [0.408, 3.849, 8.113], [6.507, 7.549, 3.542], [7.453, 1.172, 0.634], [9.273, 5.853, 1.932], [8.56, 3.73, 9.749], [1.383, 3.917, 1.011], [4.89, 9.784, 0.2], [8.419, 2.571, 6.024], [9.449, 7.625, 4.696], [6.933, 8.769, 8.309], [6.219, 2.381, 8.262], [2.389, 0.78, 3.079], [9.054, 6.386, 7.933], [6.595, 4.687, 4.631], [7.813, 0.049, 4.35], [9.657, 5.063, 4.878], [5.681, 1.915, 5.326], [9.735, 2.329, 3.627], [1.791, 6.776, 0.169], [3.464, 2.394, 8.985], [2.91, 4.236, 6.448], [3.76, 7.984, 5.73], [6.531, 5.001, 1.725]]}}, "structure_relaxed_by_dft": {"cubic_cell_side_angstrom": 9.883, "positions_angstrom": {"C": [[3.397, 5.022, 3.286], [9.517, 9.412, 7.522], [6.66, 7.914, 5.353], [1.163, 9.249, 2.753], [5.671, 4.993, 7.467], [4.167, 5.3, 5.677], [2.341, 3.342, 4.907], [0.684, 9.767, 6.596], [8.28, 4.281, 1.623], [5.519, 8.343, 6.042], [4.043, 1.975, 6.285], [5.487, 5.187, 6.022], [5.518, 8.143, 9.625], [2.609, 8.153, 1.14], [5.441, 9.177, 7.17], [7.356, 6.977, 8.146], [2.589, 1.988, 5.633], [3.038, 9.368, 0.432], [2.355, 1.046, 8.504], [5.062, 3.882, 8.127], [8.273, 9.0, 7.0], [2.392, 0.667, 4.915], [2.984, 3.657, 3.472], [3.949, 3.13, 7.376], [9.482, 9.657, 9.038], [3.253, 7.098, 4.264], [8.572, 2.996, 2.326], [1.28, 9.54, 5.283], [8.021, 8.538, 5.641], [3.65, 5.815, 4.433], [2.872, 9.528, 5.805], [2.036, 0.116, 9.586], [0.754, 8.83, 4.066], [0.422, 9.177, 1.474], [8.119, 9.563, 9.663], [1.612, 3.417, 2.802], [6.152, 6.073, 8.227], [0.669, 9.66, 0.096], [0.928, 3.681, 4.295]], "N": [[7.781, 8.731, 3.012], [0.138, 6.464, 6.113], [8.789, 1.423, 4.734], [5.806, 3.216, 4.11], [0.338, 3.199, 9.727], [4.93, 1.298, 8.913], [8.211, 4.202, 5.269], [8.839, 4.751, 8.354], [9.39, 6.23, 3.634], [9.841, 2.593, 7.016], [3.596, 5.634, 2.131], [8.312, 1.772, 1.969], [3.387, 6.047, 9.508], [1.652, 4.778, 7.418], [6.175, 0.617, 4.304], [6.495, 5.818, 3.322], [5.297, 3.837, 1.504], [8.314, 6.97, 1.051], [0.96, 5.614, 1.151], [5.077, 8.315, 2.82], [0.72, 6.982, 8.648], [5.996, 0.582, 1.332], [2.932, 3.443, 0.363], [1.266, 1.98, 2.674], [3.171, 7.227, 7.205], [4.024, 1.262, 2.778], [6.838, 2.167, 6.633], [7.429, 2.504, 9.405]], "Si": [[1.596, 6.505, 7.273], [3.607, 7.432, 2.495], [4.642, 2.913, 2.839], [4.059, 4.722, 0.558], [1.324, 1.503, 7.052], [3.926, 0.402, 7.322], [6.718, 6.719, 0.111], [8.519, 8.618, 1.429], [5.372, 0.166, 2.861], [4.429, 7.041, 8.544], [0.392, 3.84, 8.096], [6.482, 7.552, 3.568], [7.432, 1.168, 0.618], [9.29, 5.846, 1.926], [8.547, 3.744, 9.748], [1.388, 3.904, 0.997], [4.881, 9.768, 0.185], [8.418, 2.58, 6.018], [9.445, 7.614, 4.705], [6.908, 8.785, 8.309], [6.193, 2.443, 8.26], [2.385, 0.78, 3.081], [9.042, 6.399, 7.96], [6.617, 4.686, 4.655], [7.795, 0.033, 4.367], [9.677, 5.063, 4.867], [5.673, 1.944, 5.319], [9.712, 2.323, 3.608], [1.799, 6.752, 0.169], [3.452, 2.392, 8.987], [2.926, 4.239, 6.44], [3.728, 7.985, 5.74], [6.534, 5.019, 1.753]]}}, "run_times": ["melt and quenches on learned NEPs in LAMMPS, and an anneal on PET-MAD-S 1.6, 6 runs (100 atoms): 2,754 to 2,842 s each on 4 vCPUs (Intel Xeon).", "r²SCAN+rVV10 relaxation in VASP, 5 runs (100 atoms): 392 to 563 s each on 16 vCPUs (AMD EPYC, Intel Xeon).", "r²SCAN response to a field in VASP, 2 runs (100 atoms): 802 to 1,698 s each on 16 vCPUs (AMD EPYC, Intel Xeon).", "r²SCAN+rVV10 force constants in VASP, with no result: 340 s on 16 vCPUs (AMD EPYC).", "r²SCAN+rVV10 elastic constants in VASP, 5 runs (100 atoms): 531 to 828 s each on 16 vCPUs (AMD EPYC, Intel Xeon).", "HSE06 levels in VASP, 3 runs (100 atoms): 69 to 704 s each on 16 vCPUs (AMD EPYC, Intel Xeon).", "r²SCAN optical spectrum in VASP, 3 runs (100 atoms): 291 to 331 s each on 16 vCPUs (AMD EPYC, Intel Xeon).", "r²SCAN response to a field in VASP, with no result: 47 s on 16 vCPUs (AMD EPYC).", "r²SCAN+rVV10 force constants in VASP (100 atoms): 542 s on 16 vCPUs (AMD EPYC)."]}